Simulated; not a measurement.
{"formula": "RhInGe", "space_group": "P-62m", "property": "electric field gradients and quadrupole couplings", "method": {"name": "r²SCAN", "program": "dft", "known_error": "In our tests on 74 crystals, 83 quadrupole couplings of various elements lay typically 10% from the measured ones, and within 25% four times in five, though small ones can be far off."}, "notes": ["The gradients are for atoms at rest. Vzz is the tensor's principal value of largest size. A coupling is the size of eQVzz/h, for the isotope's tabulated quadrupole moment Q (Stone, IAEA, INDC(NDS)-0833, 2021). A site's number counts its element's sites in the structure's order.", "Spin–orbit coupling is left out, which can move the gradients at and beside In. In our tests it moved some heavy elements' by next to nothing, and Bi's in Bi₂Se₃ by over half."], "caution": "Some of these results are doubtful; see the notes after them.", "values": {"sites": {"Rh1": {"Vzz_1e21_V_per_m2": 5.19, "asymmetry": 0.0}, "Rh2": {"Vzz_1e21_V_per_m2": 5.34, "asymmetry": 0.0}, "In": {"Vzz_1e21_V_per_m2": -2.52, "asymmetry": 0.33, "Vzz_axis": "at right angles to c", "isotope": "115In", "quadrupole_coupling_size_MHz": 47.1, "highest_NQR_line_MHz": 7.78}, "Ge": {"Vzz_1e21_V_per_m2": 2.55, "asymmetry": 0.42, "isotope": "73Ge", "quadrupole_coupling_size_MHz": 12.1, "highest_NQR_line_MHz": 1.98}}}, "structure": {"cell": {"a": 6.999, "c": 3.659}, "sites": [["Rh", "1a", 0, 0, 0], ["Rh", "2d", "1/3", "2/3", 0.5], ["In", "3f", 0.3934, 0, 0], ["Ge", "3g", 0.7375, 0, 0.5]], "relaxed_in": "r²SCAN", "starting_structure": "a calculated one from the Alexandria database"}, "ground_state": {"method": "r²SCAN", "program": "dft", "energy_above_hull_meV_per_atom": 129, "magnetic_order": "none"}, "notes_on_the_results": {"notes": ["By Löwdin's projections, In's p orbital along the axis of Vzz holds 0.68 electrons, and the two across it 0.62 each on average. These counts move charge from anions to cations, so they compare only between sites with like neighbours, and to about 0.03 electron. In our tests an imbalance of under 0.2 electron followed the gradient poorly.", "At Rh1, Rh2 and Ge, a coarser mesh of k-points may change the gradient by up to a quarter, or by 0.04 × 10²¹ V/m² where it is small."]}, "run_times": {"this_property": ["r²SCAN single point with electric field gradients (9 atoms, 3,168 k-points): 37 s on 16 vCPUs (Intel Xeon).", "r²SCAN single point with electric field gradients (9 atoms, 1,377 k-points): 46 s on 4 vCPUs (Intel Xeon).", "r²SCAN single point (9 atoms, 686 k-points): 44 s on 4 vCPUs (Intel Xeon).", "Together these used 16 vCPU-minutes."]}}